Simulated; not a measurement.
{"step": "CC(CF3)O* → CF3CO* + C*", "face": "Ir(211)", "about": "Part of a network of reactions for the thermal atomic layer deposition of Ir on itself. The slab was cut from the crystal at rev-vdW-DF2's lattice (a = 3.859 Å), and is 8.5 Å thick, with its lowest 50% of atoms held. It has (111) terraces three atoms wide, between (100) steps. In rev-vdW-DF2's tests of this slab with Cl, CO and an adatom, a finer k-mesh than the energies' moved an energy of adsorption by up to 0.008 eV (0.4%), a wider cell (where the site was the same) by 0.009 eV (0.5%), and more held layers by 0.02 eV (1.2%), where the percentages are of those energies' mean size.", "method": "Plane-wave PAW DFT in our DFT code. rev-vdW-DF2 made the structures and vibrations, from starts that learned potentials proposed, and r²SCAN+rVV10, optB88-vdW and RPBE are single points on those structures. optB88-vdW is close kin to rev-vdW-DF2, so their agreement shows little, and RPBE has no dispersion, so it binds large fragments too weakly. A star marks what is adsorbed. Each fragment is alone in its cell on a clean face, where a film that grows is crowded and rough. Energies are electronic, with no zero-point energy unless they say so. The slab is Ir72, with its lowest 36 atoms held, in a cell of 1.09 nm² by 25 Å, with a dipole correction. Its k-mesh is 2×2 shifted for structures and 3×3 shifted for energies, which are extrapolated from a Gaussian smearing of 0.2 eV. Each energy had a search for lower electronic states. rev-vdW-DF2's also tested for a magnet, and the other methods have spin only where it found one. Wavenumbers are with the slab held still, so by the reduced mass the stretch of a bond to one of its atoms is too low, by up to about half where that atom is much the lighter. Reactants and products are each at their lowest found, and apart, from runs that aren't among those timed here. Atoms count as bonded within 1.22 times the sum of their covalent radii plus 0.1 Å, and hollows of different stacking aren't told apart.", "search": "The learned potential PET-MAD began 18 scans and 40 guesses with the bonds half made, and refined the lowest, which it also tried at 24 other places. Another learned potential climbed from 32 copies of the lowest tops. DFT tried 3 of the lowest paths, and a lower one may exist. Moves between sites and conformers are taken to be faster than the step. One calculator jumped between all these structures, which is the likely cause of any warning on its trajectory's energy.", "known_errors": ["Against 15 barriers of small molecules on Ru, Rh, Ir and NiAl, derived from measurements (three are those of functionals that match molecular beams, one of them RPBE), the mean absolute error was 0.41 eV (46% of the mean size) in rev-vdW-DF2, 0.50 (55%) in r²SCAN+rVV10, 0.35 (39%) in optB88-vdW and 0.16 (18%) in RPBE. On average rev-vdW-DF2 put the 7 from the gas 0.56 eV (77%) too low, the 5 splittings on the surface 0.29 eV (31%) too low and the 3 recombinations 0.28 eV (22%) too high. In rev-vdW-DF2, 29 differences between them of over 0.2 eV (0.87 on average) were 58% off, and 86% had the right sign. So rev-vdW-DF2 missed our pass mark (0.2 eV and 25%, with differences under 50% off and 85% right in sign). RPBE met it. Trends between faces are barely tested. No measured case had a halogen, a precursor or a large ligand, or was on Mo or a silicide.", "A random 162 steps were searched again on PET-MAD alone, about three times as hard and from another seed. In rev-vdW-DF2 its top was over 0.1 eV lower (about 14% of a typical barrier) in 24, and that much higher in 11. Only 10 of the lower ones were converged saddles that lead to the products, and those were at most 0.5 eV lower.", "As a test of the program alone, VASP made r²SCAN+rVV10 single points on the same structures for 1099 steps of smaller fragments without spin. Its barriers differed from our DFT code's by a mean 0.004 eV (0.6% of their mean size), and by at most 0.03."], "outcome": "The top is a saddle that was converged on DFT's forces, with a negative curvature along its mode. DFT relaxations from its two sides gave the structures before and after it. Those could stop at 0.05 eV/Å, so either may be a shelf and no true minimum.", "top_above_the_reactants_eV": {"rev-vdW-DF2": 0.98, "r²SCAN+rVV10": 1.0, "optB88-vdW": 0.95, "RPBE": 0.87, "range": "0.13 eV, 14% of their mean size (0.05 eV without RPBE)"}, "reaction_energy_eV": {"rev-vdW-DF2": -0.24, "r²SCAN+rVV10": -0.3, "optB88-vdW": -0.3, "RPBE": -0.61, "range": "0.37 eV, 102% of their mean size (0.06 eV without RPBE)", "signs": "agree"}, "rates": {"about": "By transition-state theory, at kT/h over the highest in free energy of the top and the two sides, with no tunnelling, diffusion or count of equivalent paths. Where two fragments meet, a constant is per site, and is to be multiplied by both coverages. The adsorbate's atoms vibrate harmonically on a rigid slab, with imaginary modes and those under 50 cm⁻¹ raised to that, which understates the entropy of what is loosely bound.", "°C": [200, 300, 400], "forward": {"rev-vdW-DF2_zero_point_change_to_the_top_eV": -0.05, "rev-vdW-DF2_prefactor_over_the_top_at_300_°C_per_s": "8.2e+12", "log10_rate_constant_per_s": {"rev-vdW-DF2": [3.0, 4.8, 6.0], "r²SCAN+rVV10": [2.8, 4.6, 5.9], "optB88-vdW": [3.2, 5.0, 6.2], "RPBE": [4.1, 5.7, 6.8], "range": [1.3, 1.1, 0.9], "range_without_RPBE": [0.4, 0.4, 0.3]}}, "backward": {"rev-vdW-DF2_zero_point_change_to_the_top_eV": -0.04, "rev-vdW-DF2_prefactor_over_the_top_at_300_°C_per_s": "3.9e+12", "log10_rate_constant_per_s": {"rev-vdW-DF2": [0.0, 2.2, 3.8], "r²SCAN+rVV10": [-0.8, 1.6, 3.2], "optB88-vdW": [-0.3, 1.9, 3.6], "RPBE": [-2.7, 0.0, 1.9], "range": [2.7, 2.2, 1.9], "range_without_RPBE": [0.8, 0.6, 0.6]}}}, "in_rev-vdW-DF2": {"apart": {"CC(CF3)O*": "C to 3 Ir; C to 1 Ir; O to 1 Ir", "C*": "C to 3 Ir", "CF3CO*": "O to 1 Ir; C to 1 Ir"}, "along_the_path": {"before": {"eV_against_the_top_on_the_structures_mesh": -0.98, "parting_C1–C2_Å": 1.49, "bonded": "C to 3 Ir; C to 1 Ir; O to 1 Ir"}, "top": {"eV_against_the_top_on_the_structures_mesh": 0.0, "parting_C1–C2_Å": 2.24, "bonded": "C to 3 Ir; C to 1 Ir; O to 1 Ir"}, "after": {"eV_against_the_top_on_the_structures_mesh": -0.4, "parting_C1–C2_Å": 3.46, "bonded": "C to 3 Ir; C to 1 Ir; O to 1 Ir"}}, "at_the_top": {"bonds_to_the_slab_Å": {"C1–Ir(s)": [1.95, 1.99, 2.02], "C2–Ir(s)": [2.02], "O3–Ir(s)": [2.06]}, "own_bonds_Å": {"C2–O3": 1.29, "C2–C4": 1.54, "C4–F5": 1.36, "C4–F6": 1.35, "C4–F7": 1.35}, "bader_charge_e": -0.87, "bader_charges_e": {"C1": -0.43, "C2": 0.63, "O3": -0.99, "C4": 1.79, "F5": -0.61, "F6": -0.64, "F7": -0.62}, "work_function_eV": {"clean": 5.53, "with_it": 5.89}, "d_band_centre_of_the_bonded_atoms_when_clean_eV": -2.1, "largest_move_of_a_slab_atom_Å": 0.13, "wavenumbers_cm-1": "290i 43 58 70 159 224 235 305 398 444 470 476 521 549 618 703 887 1072 1121 1163 1268", "structure_Å": "C1 0.00 0.00 0.08; C2 -1.34 -1.04 1.55; O3 -0.61 -2.06 1.84; C4 -1.43 0.02 2.66; F5 -2.28 -0.42 3.62; F6 -1.91 1.20 2.20; F7 -0.24 0.25 3.24; Ir(s) -1.31 0.52 -1.33; Ir(s) 0.87 -1.26 -1.23; Ir(s) 1.21 1.38 -0.60; Ir(s) -2.70 -1.28 0.07; Ir(s) -0.62 -3.10 0.07"}}, "run_times": ["a search for a fragment's poses with the learned potential PET-MAD (79 atoms): 918 s on 16 vCPUs (AMD EPYC).", "a search for a step's saddles with the learned potential PET-MAD (79 atoms): 1,244 s on 16 vCPUs (AMD EPYC).", "rev-vdW-DF2 search for a saddle and its ends in our DFT code, with the learned potential PET-MAD choosing the steps (79 atoms): 892 s on 16 vCPUs (AMD EPYC).", "rev-vdW-DF2 relaxation of a slab in our DFT code (72 atoms): 37 s on 16 vCPUs (AMD EPYC).", "rev-vdW-DF2 single point on a slab in our DFT code, with a search for lower electronic states, 3 runs (72 to 79 atoms): 23 to 500 s each on 16 vCPUs (AMD EPYC).", "r²SCAN+rVV10 single point on a slab in our DFT code, with a search for lower electronic states, 2 runs (72 to 79 atoms): 120 to 265 s each on 16 vCPUs (AMD EPYC, Intel Xeon).", "optB88-vdW single point on a slab in our DFT code, with a search for lower electronic states, 2 runs (72 to 79 atoms): 48 to 81 s each on 16 vCPUs (AMD EPYC).", "RPBE single point on a slab in our DFT code, with a search for lower electronic states, 2 runs (72 to 79 atoms): 37 to 42 s each on 16 vCPUs (AMD EPYC).", "searches for saddles and their ends with a learned potential, and not DFT (79 atoms): 27 s on one shared H100.", "rev-vdW-DF2 force constants of an adsorbate by finite differences in our DFT code, 2 runs (79 atoms): 450 to 913 s each on 16 vCPUs (Intel Xeon)."]}